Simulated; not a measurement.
{"formula": "La3ZnAl3", "space_group": "C2/m", "property": "plasma frequency and Fermi velocity", "method": {"name": "r²SCAN", "program": "The DFT code and BoltzTraP2 26.3.1", "known_error": "In our tests on 28 metals, its plasma frequencies missed the measured ones by 13% in the median and were mostly too high, most of all in the magnets Fe and FeSn, at 1.7 and 2.6 times the measured."}, "notes": ["BoltzTraP2 interpolated the bands from 3322 irreducible k-points. The sums over the Fermi surface are at 300 K, without spin–orbit coupling. The plasma frequency is Drude's, unscreened. All electrons are taken to have one mean free path λ, which isn't calculated. Correlations that make electrons heavier are left out.", "These are the figures of the magnetic order that is given, and can change much with that order."], "caution": "The crystal's structure or ground state is in some doubt; see the notes after the results.", "structure": {"cell": {"a": 11.202, "b": 4.718, "c": 15.455, "beta": 113.55}, "sites": [["La", "4i", 0.0384, 0, 0.2806], ["La", "4i", 0.1781, 0, 0.5863], ["La", "4i", 0.3347, 0, 0.8863], ["Zn", "4i", 0.3599, 0, 0.1039], ["Al", "4i", 0.0893, 0, 0.9586], ["Al", "4i", 0.3258, 0, 0.2622], ["Al", "4i", 0.4653, 0, 0.5721]], "relaxed_in": "r²SCAN", "starting_structure": "a calculated one from the Alexandria database"}, "values": {"plasma_frequency_eV": 1.8, "rms_fermi_velocity_1e5_m_per_s": 2.39, "resistivity_times_mean_free_path_1e-16_ohm_m2": 40.0, "lowest_plasma_frequency_eV": 1.67, "highest_plasma_frequency_eV": 1.99, "resistivity_times_mean_free_path_along_best_axis_1e-16_ohm_m2": 35.4, "resistivity_times_mean_free_path_along_worst_axis_1e-16_ohm_m2": 44.6, "spin_polarisation_of_current_percent": 9}, "ground_state": {"method": "r²SCAN", "program": "dft", "energy_above_hull_meV_per_atom": 41, "magnetic_order": "ferromagnetic", "kind_of_order_is_decided_in_this_method": false}, "notes_on_the_results": {"notes": ["The plasma frequency is 1.99 eV at 10° from c, 1.73 along b and 1.67 at 10° from the normal to the bc plane, with a root mean square of 1.80.", "The resistivity times λ is 35.4 × 10⁻¹⁶ Ω m² at 15° from c, 41.1 along b and 44.6 at 15° from the normal to the bc plane, with a harmonic mean of 40.0.", "The mean plasma frequency is 1.33 eV for the majority spin and 1.21 eV for the minority spin, which add in squares. In these sums the two spins have 0.36 and 0.22 states per eV and atom, with root-mean-square velocities of 2.25 and 2.62 × 10⁵ m/s. With one relaxation time, the current's spin polarisation is 9%, in favour of the majority spin.", "The remaining notes are on the crystal's structure and ground state.", "The magnetic order is undecided, since a rougher run with opposed spins, which are slight within the atomic spheres, ended near or below parallel spins and wasn't followed up. DFT often gives a metal weak moments that the real one lacks, so this one's may not be real."]}, "run_times": {"this_property": ["r²SCAN single point with band energies, 13 runs (14 atoms, 288 k-points, spin-polarised): from 65 s (bands at 64 k-points) to 2.4 min (bands at 830 k-points) on 16 vCPUs (AMD EPYC), summing to 24 min.", "BoltzTraP2, band interpolation and Boltzmann transport, 4 runs (14 atoms, 17 bands): from 4 s (64 irreducible k-points) to 9 s (1,178 irreducible k-points) on 4 vCPUs (AMD EPYC), summing to 22 s.", "BoltzTraP2, band interpolation and Boltzmann transport (14 atoms, 17 bands, 3,322 irreducible k-points): 61 s on 32 vCPUs (AMD EPYC).", "Together these used 6.9 vCPU-hours."]}}